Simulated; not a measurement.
{"formula": "As2Se3", "space_group": "P2_1/c", "property": "a dopant's or impurity's charge states, levels and formation energy", "of": {"defect": "Cr on As's site", "site": ["As", "4e", 0.3747, 0.1973, 0.7645]}, "series": ["Guests on As's site in As2Se3 (P2_1/c)", "Cr on As's site in different crystals"], "results": {"r²SCAN+rVV10": {"method": {"name": "r²SCAN+rVV10 supercell at one k-point, searched from several starting structures in PBEsol, corrected for its size, and set against HSE06's band edges, with the energies of the states that are stable or nearly so from a larger supercell of 120 atoms at four k-points", "program": "VASP 6.6.1 for the supercells and the alignment of the band edges, and our DFT code for the host's permittivities, gap in HSE06 and competing phases, with our own scripts for the search, the relaxations and the size correction", "known_error": "As it's run here, against 45 measured levels of 3d metals on a site (19 in Si or Ge), this method was 0.21 eV off on average, or 17% of the gap (101% at worst), and mostly too high, where guessing mid-gap is 24% off. Any that it didn't find in the gap (8) count as at its edge. That missed our pass mark, since it often mistook the change from one guest to another. As it's run here, 30 levels of 3d metals were 0.19 eV from measured ones on average, or 22% of their mean depth, and mostly too high. Any that it didn't find in the gap (1) count as at its edge. The tests of the method as it's run here weren't blind: the calculation, and our rules for which values count, were refined after results on those cases had been seen, though nothing was fitted to them. With earlier builds and no larger supercell, a blind test passed our mark on 28 levels of Ti to Cu, nearly all in tetrahedral semiconductors, whose depths were 0.18 eV from measured ones on average (21% of the mean depth), though both in gaps of over 3.5 eV were 0.8 eV too high. Formation energies were checked only for 8 interstitial 3d metals in Si, and were 0.43 eV (16%) from measured ones on average, and mostly too low.", "formation_energies": "They are VASP's, all raised by 0.01 eV, which is our DFT code's difference from it on single points at a charge of 0, each with its own elements. That is because VASP's PAW files here are lighter."}, "values": {"host_band_gap_in_HSE06_eV": 2.0, "stable_charges": [1, 0, -1, -2], "further_charges_may_be_stable": true, "transition_levels": [{"charges": "+1/0", "above_valence_band_eV": 0.16, "below_conduction_band_eV": 1.84}, {"charges": "0/-1", "above_valence_band_eV": 1.41, "below_conduction_band_eV": 0.59}, {"charges": "-1/-2", "above_valence_band_eV": 1.96, "below_conduction_band_eV": 0.04}], "formation_energy_with_fermi_level_at_valence_band_top_eV": {"+2": 1.68, "+1": 1.21, "0": 1.37, "-1": 2.78, "-2": 4.74}, "formation_energy_with_fermi_level_in_mid_gap_eV": 1.37, "growth_for_these_energies": {"favours_the_defect": "most", "chemical_potentials_from_elements_at_0_K_eV": {"Cr": -1.8, "As": 0.0}, "in_equilibrium_with": ["solid CrAsSe₃ (structure by analogy)"]}, "unpaired_electrons": {"+1": null, "0": 3, "-1": 4, "-2": null}}, "bader_charges": {"method": "Bader's partition of r²SCAN+rVV10's density in our DFT code, on VASP's structures and spins, in units of e. They are usually much smaller than formal charges.", "by_the_cell's_charge": {"+1": {"guest": 1.2, "atom_that_it_replaces": 0.55, "nearest_neighbours": [{"element": "Se", "count": 4, "mean_charge": -0.44, "in_the_perfect_crystal": -0.35}]}, "0": {"guest": 1.2, "atom_that_it_replaces": 0.55, "nearest_neighbours": [{"element": "Se", "count": 4, "mean_charge": -0.49, "in_the_perfect_crystal": -0.35}]}, "−1": {"guest": 1.09, "atom_that_it_replaces": 0.55, "nearest_neighbours": [{"element": "Se", "count": 5, "mean_charge": -0.52, "in_the_perfect_crystal": -0.35}]}, "−2": {"guest": 1.07, "atom_that_it_replaces": 0.55, "nearest_neighbours": [{"element": "Se", "count": 5, "mean_charge": -0.56, "in_the_perfect_crystal": -0.35}]}}}, "second_code": {"method": "Our DFT code repeated the stable states in r²SCAN+rVV10 as single points on VASP's structures and spins, with its own PAW files and its own energies of the elements. It then searched each for a lower electronic state, with the spin free and the atoms held. The structures, the band edges, any change in a larger supercell and any hydrogen-like estimate are taken from the first calculation, so those aren't checked.", "levels_above_valence_band": {"(+1/0)": {"VASP_eV": 0.16, "dft_eV": 0.17, "difference_as_percent_of_the_gap": 0.3}, "(0/−1)": {"VASP_eV": 1.41, "dft_eV": 1.44, "difference_as_percent_of_the_gap": 1.7}, "(−1/−2)": {"VASP_eV": 1.96, "dft_eV": 1.97, "difference_as_percent_of_the_gap": 0.7}}, "formation_energy_from_the_elements_in_mid_gap": {"VASP_eV": -0.43, "dft_eV": -0.43, "difference_as_percent": 1.8}, "search_by_charge": {"+1": "It found no state more than 0.05 eV lower.", "0": "It found no state more than 0.05 eV lower.", "−1": "It found no state more than 0.05 eV lower.", "−2": "It found no state more than 0.05 eV lower."}}}, "HSE06": {"method": {"name": "HSE06 supercell at one k-point, with the atoms relaxed from where r²SCAN+rVV10 left them after a search in PBEsol, and also from where the other hybrid did, and corrected for its size, with r²SCAN+rVV10's changes of energy in a larger supercell of 120 atoms at four k-points", "program": "Our DFT code, after the semilocal runs in VASP 6.6.1, with our own scripts for the search, the relaxations and the size correction", "known_error": "As it's run here, against 45 measured levels of 3d metals on a site (19 in Si or Ge), this method was 0.18 eV off on average, or 16% of the gap (101% at worst), where guessing mid-gap is 24% off. Any that it didn't find in the gap (7) count as at its edge. That missed our pass mark, since it often mistook the change from one guest to another. As it's run here, 30 levels of 3d metals were 0.18 eV from measured ones on average, or 21% of their mean depth. Any that it didn't find in the gap (5) count as at its edge. The tests of the method as it's run here weren't blind: the calculation, and our rules for which values count, were refined after results on those cases had been seen, though nothing was fitted to them."}, "values": {"host_band_gap_eV": 2.04, "stable_charges": [1, 0, -1], "further_charges_may_be_stable": true, "transition_levels": [{"charges": "+1/0", "above_valence_band_eV": 0.05, "below_conduction_band_eV": 1.99}, {"charges": "0/-1", "above_valence_band_eV": 1.25, "below_conduction_band_eV": 0.78}]}}, "DD-RSH-CAM": {"method": {"name": "DD-RSH-CAM supercell at one k-point, with the atoms relaxed from where r²SCAN+rVV10 left them after a search in PBEsol, and also from where the other hybrid did, and corrected for its size, with r²SCAN+rVV10's changes of energy in a larger supercell of 120 atoms at four k-points", "program": "Our DFT code, after the semilocal runs in VASP 6.6.1, with our own scripts for the search, the relaxations and the size correction", "known_error": "As it's run here, against 42 measured levels of 3d metals on a site (19 in Si or Ge), this method was 0.23 eV off on average, or 19% of the gap (89% at worst), where guessing mid-gap is 24% off. Any that it didn't find in the gap (7) count as at its edge. That missed our pass mark, since it often mistook the change from one guest to another. It gave no value for 3 more. As it's run here, 27 levels of 3d metals were 0.44 eV from measured ones on average, or 51% of their mean depth. We count that as a miss. Any that it didn't find in the gap (7) count as at its edge. It gave no value for 3 more, which may be the harder ones. The tests of the method as it's run here weren't blind: the calculation, and our rules for which values count, were refined after results on those cases had been seen, though nothing was fitted to them."}, "values": {"host_band_gap_eV": 2.16, "stable_charges": [1, 0, -1], "further_charges_may_be_stable": true, "transition_levels": [{"charges": "+1/0", "above_valence_band_eV": 0.13, "below_conduction_band_eV": 2.02}, {"charges": "0/-1", "above_valence_band_eV": 0.97, "below_conduction_band_eV": 1.19}], "capture_of_a_carrier": {"check_of_the_relaxation_energy": {"method": "r²SCAN+rVV10 in VASP, on its own structures, corrected for each cell's size", "in_the_first_supercell_at_one_k_point_eV": 0.2, "in_120_atoms_with_four_k_points_eV": 0.21}, "charge_before": 0, "captures": "electron", "zero_phonon_line_eV": 1.19, "relaxation_energy_eV": 0.33, "mean_phonon_energy_meV": 25, "huang_rhys_factor": 13.5, "classical_barrier_to_nonradiative_capture_eV": 0.56, "emission_peak_if_radiative_eV": 0.86, "emission_width_at_300_K_eV": 0.32}}}}, "formation_energy_from_the_elements_in_mid_gap": {"about": "The guest comes from its element at 0 K, and any atom that it replaces returns to its own, so no compound limits their chemical potentials. The Fermi level is in the middle of HSE06's gap, and each method has its own lowest charge there. The elements have r²SCAN's structures and magnetic orders in each method, but for weak moments and moves worth under 0.05 eV, and any change that r²SCAN found in a larger supercell is added in each. Unless it's noted otherwise, the r²SCAN and rev-vdW-DF2 values are VASP's, shifted by our DFT code's difference from it on single points in r²SCAN. The HSE06 value comes from the same code and supercells as its levels, with no dispersion forces. The rev-vdW-DF2 value comes from single points in VASP on r²SCAN's structures and spins, at each charge within 0.5 eV of the lowest in r²SCAN. HSE06's and rev-vdW-DF2's formation energies haven't been checked against measurements. HSE06's value rests on elemental Cr, and a hybrid is poorly suited to a magnetic metal.", "r²SCAN+rVV10": {"program": "VASP, shifted towards our DFT code", "charge": 0, "energy_eV": -0.43}, "HSE06": {"program": "our DFT code", "charge": 0, "energy_eV": -0.62, "by_charge_with_fermi_level_at_valence_band_top_eV": {"+1": -0.67, "0": -0.62, "−1": 0.63}}, "rev-vdW-DF2": {"program": "VASP, shifted towards our DFT code", "charge": 0, "energy_eV": 0.1}, "agreement": {"on_the_sign": "too near zero to tell", "spread_eV": 0.72, "spread_as_percent_of_the_mean_size": 188}}, "explaining_quantities": {"about": "These are for the first supercell, and the charges that came out stable, except those whose energy is only an estimate. Each functional relaxes from the last one's structure, and stops once it's predicted to gain under 8 meV more (16 in r²SCAN, after its first step), so distances may be a few hundredths of an Å off its own minimum, or still the last one's. One k-point can split bonds that should be equal, by as much as 6% for a soft centre in a narrow gap, and so a splitting of that size doesn't show a real distortion. A guest's move off its site may be false too. Orbitals are Kohn–Sham ones at the supercell's one k-point, which misses the band edges, and count from that functional's own valence-band top with no correction for the cell's charge, so they aren't transition levels. The nearest atoms needn't all be bonded.", "host_band_edges_on_r²SCAN+rVV10's_structure_with_the_mean_potentials_aligned": {"r²SCAN+rVV10": {"valence_band_top_eV": 0.0, "conduction_band_bottom_eV": 1.48}, "HSE06": {"valence_band_top_eV": -0.25, "conduction_band_bottom_eV": 1.75}}, "host_static_permittivity_in_r²SCAN_principal_values": [7.4, 12.0, 14.9], "r²SCAN+rVV10": {"moments_and_shares": "within VASP's atomic spheres", "nearest_atoms_of_the_replaced_atom_Å": {"Se": [2.41, 2.42, 2.44]}, "by_charge": {"+1": {"is_settled": false, "nearest_atoms_Å": {"Se": [2.35, 2.38, 2.43, 2.55]}, "guest_off_its_site_Å": 0.28, "largest_move_of_a_host_atom_Å": 0.61, "the_cell's_moment_μB": 2, "moment_on_the_guest_μB": 2.68, "highest_filled_orbital": {"eV": -0.21, "percent_on_the_guest": 5}, "lowest_empty_orbital": {"eV": 0.03, "percent_on_the_guest": 28}}, "0": {"nearest_atoms_Å": {"Se": [2.41, 2.44, 2.46, 2.59, 2.99]}, "guest_off_its_site_Å": 0.42, "largest_move_of_a_host_atom_Å": 0.54, "the_cell's_moment_μB": 3, "moment_on_the_guest_μB": 2.88, "highest_filled_orbital": {"eV": 0.03, "percent_on_the_guest": 21}, "lowest_empty_orbital": {"eV": 1.12, "percent_on_the_guest": 55}}, "-1": {"nearest_atoms_Å": {"Se": [2.54, 2.54, 2.59, 2.63, 2.91]}, "guest_off_its_site_Å": 0.4, "largest_move_of_a_host_atom_Å": 0.51, "the_cell's_moment_μB": 4, "moment_on_the_guest_μB": 3.32, "highest_filled_orbital": {"eV": 1.02, "percent_on_the_guest": 58}, "lowest_empty_orbital": {"eV": 1.55, "percent_on_the_guest": 18}}, "-2": {"is_settled": false, "nearest_atoms_Å": {"Se": [2.54, 2.57, 2.58, 2.62, 2.66]}, "guest_off_its_site_Å": 0.48, "largest_move_of_a_host_atom_Å": 0.57, "the_cell's_moment_μB": 5, "moment_on_the_guest_μB": 3.33, "highest_filled_orbital": {"eV": 1.19, "percent_on_the_guest": 44}, "lowest_empty_orbital": {"eV": 1.57, "percent_on_the_guest": 2}}}}, "HSE06": {"moments_and_shares": "Hirshfeld's and Voronoi's, in our DFT code", "nearest_atoms_of_the_replaced_atom_Å": {"Se": [2.4, 2.41, 2.43]}, "by_charge": {"+1": {"nearest_atoms_Å": {"Se": [2.41, 2.5, 2.5, 2.53, 2.74]}, "guest_off_its_site_Å": 0.71, "largest_move_of_a_host_atom_Å": 0.54, "the_cell's_moment_μB": 4, "moment_on_the_guest_μB": 3.2, "highest_filled_orbital": {"eV": -0.18, "percent_on_the_guest": 0}, "lowest_empty_orbital": {"eV": 0.64, "percent_on_the_guest": 4}}, "0": {"nearest_atoms_Å": {"Se": [2.41, 2.46, 2.46, 2.59]}, "guest_off_its_site_Å": 0.42, "largest_move_of_a_host_atom_Å": 0.51, "the_cell's_moment_μB": 3, "moment_on_the_guest_μB": 3.23, "highest_filled_orbital": {"eV": -0.07, "percent_on_the_guest": 5}, "lowest_empty_orbital": {"eV": 1.63, "percent_on_the_guest": 43}}, "-1": {"nearest_atoms_Å": {"Se": [2.52, 2.55, 2.63, 2.63, 2.99]}, "guest_off_its_site_Å": 0.38, "largest_move_of_a_host_atom_Å": 0.52, "the_cell's_moment_μB": 4, "moment_on_the_guest_μB": 3.77, "highest_filled_orbital": {"eV": 0.69, "percent_on_the_guest": 36}, "lowest_empty_orbital": {"eV": 2.16, "percent_on_the_guest": 2}}}}, "DD-RSH-CAM": {"moments_and_shares": "Hirshfeld's and Voronoi's, in our DFT code", "nearest_atoms_of_the_replaced_atom_Å": {"Se": [2.4, 2.41, 2.43]}, "by_charge": {"+1": {"nearest_atoms_Å": {"Se": [2.43, 2.51, 2.53, 2.54, 2.72]}, "guest_off_its_site_Å": 0.76, "largest_move_of_a_host_atom_Å": 0.53, "the_cell's_moment_μB": 2, "moment_on_the_guest_μB": 3.33, "highest_filled_orbital": {"eV": -0.19, "percent_on_the_guest": 0}, "lowest_empty_orbital": {"eV": 0.74, "percent_on_the_guest": 6}}, "0": {"nearest_atoms_Å": {"Se": [2.43, 2.48, 2.48, 2.6]}, "guest_off_its_site_Å": 0.42, "largest_move_of_a_host_atom_Å": 0.49, "the_cell's_moment_μB": 3, "moment_on_the_guest_μB": 3.39, "highest_filled_orbital": {"eV": -0.1, "percent_on_the_guest": 2}, "lowest_empty_orbital": {"eV": 1.67, "percent_on_the_guest": 40}}, "-1": {"nearest_atoms_Å": {"Se": [2.55, 2.57, 2.65, 2.65, 3.05]}, "guest_off_its_site_Å": 0.36, "largest_move_of_a_host_atom_Å": 0.49, "the_cell's_moment_μB": 4, "moment_on_the_guest_μB": 3.83, "highest_filled_orbital": {"eV": 0.34, "percent_on_the_guest": 17}, "lowest_empty_orbital": {"eV": 2.29, "percent_on_the_guest": 0}}}}}, "structure": {"host": {"relaxed_in": "r²SCAN+rVV10", "relaxed_by": "our DFT code", "cell": {"a": 4.322, "b": 9.996, "c": 12.807, "beta": 109.2}, "sites": [["As", "4e", 0.108, 0.1757, 0.4892], ["As", "4e", 0.3747, 0.1973, 0.7645], ["Se", "4e", 0.1281, 0.6193, 0.5974], ["Se", "4e", 0.3178, 0.0911, 0.3468], ["Se", "4e", 0.4401, 0.702, 0.3782]], "starting_structure": "a measured one from the Crystallography Open Database"}, "defect_in_r²SCAN+rVV10": {"supercell_vectors_Å": [[0.0, 9.996, 0.0], [0.104, 0.0, 12.094], [12.967, 0.0, 0.006]], "the_16_nearest_atoms_from_the_guest_by_charge_Å": {"+1, not settled": [["Se", 1.65, -0.87, 1.42], ["Se", -0.34, 2.13, 1.01], ["Se", 1.47, 0.76, -1.78], ["Se", -2.03, -0.88, 1.28], ["Se", -2.65, 0.83, -1.86], ["As", -1.81, 1.15, 2.64], ["As", 0.15, -0.44, -3.43], ["As", 2.38, 1.12, 2.63], ["Se", 1.99, -3.04, -1.45], ["As", -3.99, -0.19, -0.12], ["Se", -2.32, -3.02, -1.51], ["Se", -0.43, -0.07, 4.25], ["Se", 0.0, -4.13, 1.26], ["Se", 3.89, 1.97, 0.93], ["As", 4.49, -0.14, -0.07], ["Se", -0.15, 4.04, -2.13]], "0": [["Se", -0.23, 2.12, 1.12], ["Se", 1.65, -0.87, 1.58], ["Se", 1.68, 0.71, -1.64], ["Se", -1.92, -0.92, 1.48], ["Se", -2.36, 0.8, -1.65], ["As", 0.39, -0.44, -3.3], ["As", -1.63, 1.13, 2.79], ["As", 2.46, 1.09, 2.68], ["As", -3.8, -0.22, 0.04], ["Se", 2.15, -3.06, -1.28], ["Se", -2.16, -3.06, -1.33], ["Se", -0.23, -0.1, 4.39], ["Se", 0.14, -4.17, 1.41], ["Se", 0.02, 4.02, -1.98], ["Se", -0.32, 1.62, -4.3], ["Se", 4.09, 1.92, 1.05]], "-1": [["Se", 1.77, 0.75, -1.65], ["Se", 1.76, -0.94, 1.57], ["Se", -0.19, 2.26, 1.25], ["Se", -1.94, -0.85, 1.56], ["Se", -2.27, 0.87, -1.59], ["As", 0.5, -0.45, -3.25], ["As", -1.59, 1.22, 2.83], ["As", -3.75, -0.13, 0.07], ["As", 2.47, 1.02, 2.65], ["Se", 2.1, -3.04, -1.3], ["Se", -2.18, -3.03, -1.31], ["Se", 0.1, -4.06, 1.42], ["Se", -0.19, -0.1, 4.4], ["Se", -0.04, 4.05, -1.95], ["Se", -0.22, 1.61, -4.29], ["Se", 4.12, 1.94, 1.04]], "-2, not settled": [["Se", 1.81, 0.65, -1.66], ["Se", 1.74, -1.04, 1.58], ["Se", -0.15, 2.16, 1.39], ["Se", -2.04, 0.71, -1.48], ["Se", -1.9, -0.96, 1.6], ["As", 0.49, -0.57, -3.21], ["As", -1.59, 1.07, 2.91], ["As", -3.62, -0.23, 0.02], ["As", 2.47, 0.9, 2.66], ["Se", 2.14, -3.17, -1.33], ["Se", -2.19, -3.18, -1.31], ["Se", -0.02, 3.92, -1.97], ["Se", 0.13, -4.18, 1.4], ["Se", -0.21, -0.27, 4.46], ["Se", -0.25, 1.47, -4.27], ["Se", 4.1, 1.81, 1.0]]}}}, "notes": {"on all the methods": ["Charges from +3 to −2 were calculated, in a supercell of 60 atoms whose images lie 10.0 Å apart. There, at one mean-value k-point, away from Γ, VASP relaxed 138 defect structures with PBEsol, and then, with r²SCAN+rVV10, the best at each charge that the defect held. A relaxation stops, often at its first step in the second functional, once it is predicted to gain under 4 meV more in the first or 8 meV in the second (16 after its first step), and that gain is counted. One that runs out of steps may have up to 50 meV left. The size correction (after Kumagai and Oba) uses a static permittivity of 7.4 to 14.9 by axis. Of the structures in PBEsol, 36 began from random distortions on the reported site, at charges of +2, +1, 0, −1 and −2, and twelve of these came to no usable end. Where PBEsol left other forms near the best there, the lowest few were relaxed in r²SCAN+rVV10 too. Last, 13 in PBEsol began from the best structure of a nearby charge. That stage found no clearly lower state that is counted. Since the first supercell's size can decide between close structures, one more of them, at a charge of +1, was relaxed in r²SCAN+rVV10 in a larger one too. No clearly lower state came of that. Afterwards the best structure on the reported site was relaxed again in r²SCAN+rVV10 with another net moment: 2 μB at +3, 4 μB at +1 and 5 μB at −2. Such starting structures were picked by the spins that a hybrid or a second code had found in a first pass, by close d orbitals, or by the next charge's new spin. That gave a lower state, in the first supercell by 0.15 eV at −2 (from 3 to 5 μB). With 2 μB at +3 it came to no usable end. Each of two sites of As had its own search through the charges. The numbers here are for the site As2, on which the defect costs least in r²SCAN+rVV10, to within 0.05 eV, at a charge of 0.", "The levels on the other site are only for information, and are from r²SCAN+rVV10's energies in the first supercell, counted from HSE06's valence-band top. On As1 it costs 0.13 eV more in mid-gap, and has (+1/0) at 0.09 eV; (0/−1) at 1.48 eV.", "Only the nearest neighbours are listed, so longer bonds may be left out.", "An element's sites are numbered in the order in which the structure lists them.", "Every value leaves out spin–orbit coupling, which in r²SCAN+rVV10 hardly changes the host's gap.", "The host was relaxed with its symmetry kept. On a coarser k-mesh that both codes took, VASP's gap with the supercell's PAW files differs from our DFT code's in HSE06 by −0.006 eV (−0.3%), and in DD-RSH-CAM by +0.011 eV (+0.5%).", "DD-RSH-CAM's share of exact exchange comes from the electronic permittivity in r²SCAN, and wasn't made self-consistent. Fitted to the screening in the random-phase approximation on r²SCAN's bands, its inverse range is 1.20 Å⁻¹.", "The search can still miss a lower structure. In 91 settled defects of a random sample, twelve further random starting structures at each charge that they held lowered the least energy at some Fermi level by over 0.1 eV in 11, in r²SCAN's first supercell. The median of those falls was 0.4 eV (17% of the gap), and the largest 1.9 eV. Counting unstable charges too, 27 of 424 states fell by over 0.1 eV. This record's values include no such further random structures.", "To scale any error here, 0.1 eV is 5% of this crystal's gap in HSE06. The tests and other runs of ours that the methods' notes cite mostly used earlier builds of the programs."], "on r²SCAN+rVV10": ["Aligned by the mean electrostatic potential, HSE06's valence-band top lies 0.25 eV below r²SCAN+rVV10's, and its conduction-band bottom 0.26 eV above r²SCAN+rVV10's, whose gap is 1.48 eV with the supercell's settings. Unless it is said below, a deep level stays put while those edges move, so its depth changes by that edge's shift.", "With r²SCAN+rVV10, VASP also relaxed the states that are stable or nearly so in a larger supercell, of 120 atoms whose images lie 15.7 Å apart, and corrected them likewise. That changed their energies by −0.06 eV at +1, −0.03 eV at 0, −0.07 eV at −1 and −0.05 eV at −2. In that cell they and the perfect crystal were last relaxed with four k-points in place of one, which by itself changed their energies by up to 0.03 eV. The results include those changes, while the structures and the relaxation that follows a capture are the first cell's. Any other charge takes the change of the nearest one that was repeated. Counting from the valence-band top, the first cell alone gave (+1/0) at 0.13 eV; (0/−1) at 1.44 eV; (−1/−2) at 1.94 eV.", "At a charge of +1, with two unpaired electrons and 74% of the atoms' spin on one Cr, it has 4 Se at 2.35 to 2.55 Å, where As had 3 Se at 2.41 to 2.44 Å, and lies 0.3 Å off the site. At a charge of 0, with three unpaired electrons and 88% of the atoms' spin on one Cr, it has 4 Se at 2.41 to 2.59 Å, where As had 3 Se at 2.41 to 2.44 Å, and lies 0.4 Å off the site. At a charge of −1, with four unpaired electrons and 90% of the atoms' spin on one Cr, it has 5 Se at 2.54 to 2.91 Å, where As had 3 Se at 2.41 to 2.44 Å, and lies 0.4 Å off the site. At a charge of −2, with five unpaired electrons and 80% of the atoms' spin on one Cr, it has 5 Se at 2.54 to 2.66 Å, where As had 3 Se at 2.41 to 2.44 Å, and lies 0.5 Å off the site.", "At a charge of −1 the defect can capture a hole from the valence-band top, which frees 1.40 eV. Of that relaxation, 0.03 eV is the correction for the cell's size, mostly for the ions' polarisation beyond it. The motion and its forces are only those within the cell. By the forces that set off that motion, the phonons' mean energy is 20 meV, and so the Huang–Rhys factor is 14. That makes the band 0.17 eV wide at half its height in the cold, and 0.29 eV at 300 K. The two states' parabolas cross 1.2 eV up, which is the classical barrier to capture without light. Any error in HSE06's gap passes into these energies. Stiff modes rule the phonons' mean energy, so the Huang–Rhys factor is a lower bound. This isn't the light of a transition within Cr's own d or f shells, which wasn't calculated. In our tests of an earlier version of this method in GaN, emission peaks were 0.15 to 0.9 eV too low, or 4 to 26% of its gap.", "Where Cr has a partly filled d or f shell, its levels are less sure, since r²SCAN misplaces such a shell. The spin isn't settled, since in the first supercell, with four unpaired electrons the charge of +1 lies only about 0.05 eV higher than with two; and with three unpaired electrons the charge of −2 lies only about 0.15 eV higher than with five. That near the conduction-band bottom, and at so high a charge, (−1/−2) may not lie in the gap at all, given the error of the correction for the cell's size. The search stops at a charge of −2, though the defect may have room for more electrons. So a level may be missing, and the formation energy too high where the Fermi level is high. Runs beyond it were made, but some didn't settle or moved atoms too far out for this cell.", "With the Fermi level at the valence-band top, the formation energy is 2.81 eV at a charge of +3. By these runs that charge is never stable, and in a larger cell the defect may not keep it.", "At a charge of +2, where it isn't stable, the last carriers may be the band's own, which only so small a cell holds near the defect. The level (+1/0) lies inside r²SCAN's own valence band, and would leave the gap if it moved with that edge to HSE06's. The level (−1/−2) lies inside r²SCAN's own conduction band, and would leave the gap if it moved with that edge to HSE06's.", "The chemical potentials rest on energies at 0 K in r²SCAN+rVV10, by our DFT code, of the elements, the host and any competing phases, each relaxed within its symmetry and searched for lower magnetic states in small cells. Those phases were picked from lists of known and predicted crystals by earlier calculations and learned potentials' estimates, so one may have been missed. Unmeasured cells that seem to be only the host with a little of the guest weren't counted.", "The formation energy depends only on the difference between the two chemical potentials, and other pairs may give the same.", "The potentials depend on a compound of which our lists have no measured structure. If it isn't really so stable, the defect would usually cost less."], "on HSE06": ["Our DFT code then relaxed the perfect cell and 14 of the defect's structures in HSE06, on the same lattice but without dispersion forces. The perfect cell's atoms moved by up to 0.03 Å, which gained 0.11 eV, and the defect's structures were given the same moves beforehand. The valence-band top and the gap of 2.04 eV are HSE06's by our DFT code for the crystal's own cell, whose atoms were relaxed likewise, but on a k-mesh and with its symmetry kept. That widened the gap by 0.04 eV.", "At each structure's end our DFT code searched for a lower electronic state, with the net spin free. The atoms were held in that search, so it can miss a state that is lower only once they have moved. At a charge of +3 the state that counts is that search's, with opposed moments and no net spin, and lies 1.93 eV below the state with no net spin from which the search began, which is part of its gain on relaxing.", "At a charge of +1 the defect was also relaxed from the structure and spin that it has in DD-RSH-CAM, which gave no clearly lower state that it holds tightly.", "With r²SCAN+rVV10, VASP also relaxed the states that are stable or nearly so in a larger supercell, of 120 atoms whose images lie 15.7 Å apart, and corrected them likewise. That changed their energies by −0.06 eV at +1, −0.03 eV at 0, −0.07 eV at −1 and −0.05 eV at −2. In that cell they and the perfect crystal were last relaxed with four k-points in place of one, which by itself changed their energies by up to 0.03 eV. HSE06 wasn't run in that cell, and its energies at those charges are given the same changes. Any other charge takes the change of the nearest one that was repeated.", "Counting from the valence-band top, the study from r²SCAN+rVV10's energies, in HSE06's gap of 2.00 eV on r²SCAN's structure, has (+1/0) at 0.16 eV; (0/−1) at 1.40 eV; (−1/−2) at 1.96 eV.", "At a charge of +1, with four unpaired electrons and 75% of the atoms' spin on one Cr, it has 5 Se at 2.41 to 2.74 Å, where As had 3 Se at 2.40 to 2.43 Å, and lies 0.7 Å off the site. At a charge of 0, with three unpaired electrons and 88% of the atoms' spin on one Cr, it has 4 Se at 2.41 to 2.59 Å, where As had 3 Se at 2.40 to 2.43 Å, and lies 0.4 Å off the site. At a charge of −1, with four unpaired electrons and 93% of the atoms' spin on one Cr, it has 5 Se at 2.52 to 2.99 Å, where As had 3 Se at 2.40 to 2.43 Å, and lies 0.4 Å off the site.", "At a charge of +3 it can rearrange, but the best such structure that was found misses being stable by 0.77 eV where it comes nearest: it has 6 Se at 2.49 to 2.88 Å, where As had 3 Se at 2.40 to 2.43 Å, and lies 1.2 Å off the site, and 2 Se atoms have moved 0.9 to 1.2 Å off their sites.", "The defect's own relaxation in HSE06 gained 1.99 eV at +3, 0.17 eV at +2, 0.04 eV at +1, 0.02 eV at 0, 0.04 eV at −1 and 0.07 eV at −2.", "The atoms then move, by 4.6 amu^½ Å in mass-weighted distance, and give 0.34 eV to phonons, so the emission peaks at 0.92 eV. Of that relaxation, 0.04 eV is the correction for the cell's size, mostly for the ions' polarisation beyond it. The motion and its forces are only those within the cell. By the forces that set off that motion, the phonons' mean energy is 20 meV, and so the Huang–Rhys factor is 16. That makes the band 0.19 eV wide at half its height in the cold, and 0.32 eV at 300 K. The two states' parabolas cross 0.63 eV up, which is the classical barrier to capture without light. Any error in HSE06's gap passes into these energies. Stiff modes rule the phonons' mean energy, so the Huang–Rhys factor is a lower bound. This isn't the light of a transition within Cr's own d or f shells, which wasn't calculated. This hybrid's light, as it's calculated here, wasn't checked against measurement.", "Where Cr has a partly filled d or f shell, its levels are less sure, since its starting structures and spins come from semilocal functionals, and a hybrid too can misplace such a shell. The search stops at a charge of −2, though the defect may have room for more electrons. So a level may be missing where the Fermi level is high. Runs beyond it were made, but some didn't settle or moved atoms too far out for this cell.", "The level (+1/0) lies so near the valence-band top that the charge +1 may not be stable.", "The search can miss holes that are trapped on separate anions, and the hybrid was given a further start for them only where its notes say so, on one choice of atoms. So a state with several holes may lie lower than any here, by some tenths of an eV or more, which would move or add levels on the valence band's side."], "on DD-RSH-CAM": ["Our DFT code then relaxed the perfect cell and 14 of the defect's structures in DD-RSH-CAM, on the same lattice but without dispersion forces. The perfect cell's atoms moved by up to 0.03 Å, which gained 0.12 eV, and the defect's structures were given the same moves beforehand. The valence-band top and the gap of 2.16 eV are DD-RSH-CAM's by our DFT code for the crystal's own cell, whose atoms were relaxed likewise, but on a k-mesh and with its symmetry kept. That widened the gap by 0.04 eV. DD-RSH-CAM's share of exact exchange falls from 100% at short range to 11% at long range, which is the inverse of the crystal's electronic permittivity, and is half way between at 0.4 Å.", "At each structure's end our DFT code searched for a lower electronic state, with the net spin free. The atoms were held in that search, so it can miss a state that is lower only once they have moved. For the states that count it found none more than 0.03 eV lower.", "At a charge of +1 the defect was also relaxed from the structure and spin that it has in HSE06, which gave no clearly lower state that it holds tightly.", "With r²SCAN+rVV10, VASP also relaxed the states that are stable or nearly so in a larger supercell, of 120 atoms whose images lie 15.7 Å apart, and corrected them likewise. That changed their energies by −0.06 eV at +1, −0.03 eV at 0, −0.07 eV at −1 and −0.05 eV at −2. In that cell they and the perfect crystal were last relaxed with four k-points in place of one, which by itself changed their energies by up to 0.03 eV. DD-RSH-CAM wasn't run in that cell, and its energies at those charges are given the same changes. Any other charge takes the change of the nearest one that was repeated.", "As the Fermi level rises through the gap, the defect's charge goes from +1 to 0, then −1. (+1/0) lies 0.13 eV above the valence-band top and 2.02 eV below the conduction-band bottom. (0/−1) lies 0.97 eV above the valence-band top and 1.19 eV below the conduction-band bottom.", "Counting from the valence-band top, the study from r²SCAN+rVV10's energies, in HSE06's gap of 2.0 eV, has (+1/0) at 0.16 eV; (0/−1) at 1.40 eV; (−1/−2) at 1.96 eV. That puts (+1/0) 1.84 eV, (0/−1) 0.59 eV and (−1/−2) 0.04 eV below HSE06's conduction-band bottom.", "At a charge of +1, with two unpaired electrons and 70% of the atoms' spin on one Cr, it has 5 Se at 2.43 to 2.72 Å, where As had 3 Se at 2.39 to 2.43 Å, and lies 0.8 Å off the site. At a charge of 0, with three unpaired electrons and 86% of the atoms' spin on one Cr, it has 4 Se at 2.43 to 2.60 Å, where As had 3 Se at 2.39 to 2.43 Å, and lies 0.4 Å off the site. At a charge of −1, with four unpaired electrons and 95% of the atoms' spin on one Cr, it has 5 Se at 2.55 to 3.05 Å, where As had 3 Se at 2.39 to 2.43 Å, and lies 0.4 Å off the site.", "In DD-RSH-CAM some of the charge is in a band at a charge of +3, so that state is left out.", "The defect's own relaxation in DD-RSH-CAM gained 0.20 eV at +2, 0.26 eV at +1, 0.04 eV at 0, 0.08 eV at −1 and 0.13 eV at −2.", "At a charge of 0 the defect can capture an electron from the conduction-band bottom, which frees 1.19 eV. The atoms then move, by 4.5 amu^½ Å in mass-weighted distance, and give 0.33 eV to phonons, so the emission peaks at 0.86 eV. Of that relaxation, 0.05 eV is the correction for the cell's size, mostly for the ions' polarisation beyond it. The motion and its forces are only those within the cell. By the forces that set off that motion, the phonons' mean energy is 25 meV, and so the Huang–Rhys factor is 13. That makes the band 0.21 eV wide at half its height in the cold, and 0.32 eV at 300 K. The two states' parabolas cross 0.56 eV up, which is the classical barrier to capture without light. Any error in DD-RSH-CAM's gap passes into these energies. Stiff modes rule the phonons' mean energy, so the Huang–Rhys factor is a lower bound. This isn't the light of a transition within Cr's own d or f shells, which wasn't calculated. This hybrid's light, as it's calculated here, wasn't checked against measurement.", "Where Cr has a partly filled d or f shell, its levels are less sure, since its starting structures and spins come from semilocal functionals, and a hybrid too can misplace such a shell. The search stops at a charge of −2, though the defect may have room for more electrons. So a level may be missing where the Fermi level is high. Runs beyond it were made, but some didn't settle or moved atoms too far out for this cell.", "The search can miss holes that are trapped on separate anions, and the hybrid was given a further start for them only where its notes say so, on one choice of atoms. So a state with several holes may lie lower than any here, by some tenths of an eV or more, which would move or add levels on the valence band's side."]}, "run_times": ["HSE06 single point, with a search for lower states, in our DFT code, 2 runs (60 atoms): 657 to 1,422 s each on 8 vCPUs (AMD EPYC, Intel Xeon).", "HSE06 relaxation, with a search for lower states, in our DFT code, 16 runs (60 atoms): 771 to 8,080 s each on 8 vCPUs (AMD EPYC, Intel Xeon).", "HSE06 band edges of the host in our DFT code, 2 runs (20 atoms): 71 to 85 s each on 16 vCPUs (AMD EPYC, Intel Xeon).", "HSE06 relaxation of the host's own cell in our DFT code (20 atoms): 133 s on 8 vCPUs (Intel Xeon).", "DD-RSH-CAM single point, with a search for lower states, in our DFT code, 2 runs (60 atoms): 816 to 1,788 s each on 8 vCPUs (Intel Xeon).", "DD-RSH-CAM relaxation, with a search for lower states, in our DFT code, 16 runs (60 atoms): 756 to 10,625 s each on 8 vCPUs (AMD EPYC, Intel Xeon).", "DD-RSH-CAM band edges of the host in our DFT code, 2 runs (20 atoms): 46 to 106 s each on 16 vCPUs (AMD EPYC, Intel Xeon).", "DD-RSH-CAM relaxation of the host's own cell in our DFT code (20 atoms): 84 s on 8 vCPUs (AMD EPYC).", "HSE06 single point of a reference in our DFT code, 2 runs (2 atoms): 29 to 54 s each on 8 vCPUs (AMD EPYC).", "r²SCAN+rVV10 single point, with a search for lower states, in our DFT code, 5 runs (60 atoms): 71 to 552 s each on 8 vCPUs (AMD EPYC, Intel Xeon).", "r²SCAN+rVV10 single point of a reference in our DFT code, 2 runs (2 atoms): 6 to 14 s each on 8 vCPUs (AMD EPYC, Intel Xeon)."]}